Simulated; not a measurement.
{"formula": "NaSrPS4", "space_group": "P2_1/m", "property": "orbital make-up of the electronic states", "method": {"name": "r²SCAN+rVV10, with Löwdin's projections of the states", "program": "our DFT code", "known_error": "In our tests on 61 crystals, our DFT code and VASP agreed within 0.05 eV on a centre and 1 point on a share nine times in ten, but another choice of orbitals often changes a share by 10 to 60% of itself, and typically moves a centre by 0.1 eV, or by 0.3 for an early metal's d and 0.7 for a metal's p."}, "notes": ["Our DFT code projects the states on free atoms' orbitals, made orthogonal by Löwdin's method, and our own script averages over energy, so counts and shares are approximate.", "A shell's centre is the mean energy of the middle 80% of its filled states, over all its element's atoms, and its marks are the means around their 10% and 90% points. Its count includes its share of the bonds, so a formally empty shell has one too.", "Energies are from the valence-band top, and states are counted down to −17 eV. A shell may have gaps between its marks, so its centre is a mean and needn't be a level. Weight in a distant band can pull a mark far out, and the centre too.", "The shares of the highest filled and the lowest empty state are means over any states that are degenerate with them. Those within 0.3 eV can differ, since a flatter band nearby can outweigh that state.", "The empty d shell of Sr is projected on for the shares, and not for the counts.", "The d shell of Sr is wide enough to take in part of the neighbours' states, so its weight in the filled states can be too high.", "The remaining notes are on the crystal's structure and ground state.", "The gap in r²SCAN+rVV10 is typically 20 to 30% too narrow, by our tests."], "caution": "Some of these results are doubtful; see the notes after them.", "values": {"filled_shells": {"P 3p": {"electrons_per_atom": 2.8, "centre_eV": null, "lower_mark_eV": null, "upper_mark_eV": -4.3}, "S 3p": {"electrons_per_atom": 4.8, "centre_eV": -2.0, "lower_mark_eV": -5.3, "upper_mark_eV": -0.4}}, "shares_within_0.3_eV_of_the_valence_band_top_percent": {"S 3p": 96, "Sr 4d": 3, "the rest": 1}, "shares_within_0.3_eV_of_the_conduction_band_bottom_percent": {"S 3p": 38, "Sr 4d": 12, "P 3p": 1, "the rest": 49}, "shares_of_the_highest_filled_state_percent": {"S 3p": 98, "Sr 4d": 1, "the rest": 1}, "shares_of_the_lowest_empty_state_percent": {"S 3p": 38, "Sr 4d": 11, "the rest": 51}}, "structure": {"cell": {"a": 6.536, "b": 6.539, "c": 8.176, "beta": 105.27}, "sites": [["Na", "2e", 0.2399, 0.25, 0.049], ["Sr", "2e", 0.2266, 0.25, 0.5478], ["P", "2e", 0.7882, 0.25, 0.7112], ["S", "2e", 0.5846, 0.25, 0.8599], ["S", "2e", 0.6429, 0.25, 0.4552], ["S", "4f", 0.0138, 0.5022, 0.2385]], "relaxed_in": "r²SCAN+rVV10", "starting_structure": "a calculated one from the Alexandria database"}, "ground_state": {"method": "r²SCAN+rVV10", "program": "our DFT code", "energy_above_hull_meV_per_atom": 11, "magnetic_order": "none"}, "notes_on_the_results": {"notes": ["Part of P 3p lies far down, among the s bands, which pull its lower mark down to −12.5 eV, and can pull its centre too, which comes out at −7.55 eV, so neither is given as a value.", "The rest of the states lies in shells that aren't named, such as most elements' outer s, or in no orbital, as between the atoms. At the conduction-band bottom it is so large that the named shells are a poor description. Most metals' empty p shells aren't projected on, so their neighbours' counts and shares take in part of that weight.", "The remaining notes are on the crystal's structure and ground state.", "Another structure of this formula, one built by analogy with a form of TlSrPS₄, in space group P2_12_12_1, lies 8 meV per atom below the crystal."]}, "run_times": {"this_property": ["Our DFT code, r²SCAN+rVV10 single point with density of states, 2 runs (14 atoms, 4×4×4 k-mesh, 567-point k-mesh for the density of states): 31 to 39 s each on 16 vCPUs (Intel Xeon).", "Of these, the runs added for the analysis of the shells (methods run: r²SCAN+rVV10) used 8.3 vCPU-minutes.", "Of these, the runs added for the analysis of the band edges (methods run: r²SCAN+rVV10) used 10 vCPU-minutes.", "A calculation may also rest on runs that weren't added for it."]}}